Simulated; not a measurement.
{"formula": "C3H4N6O", "space_group": "P2_1/c", "property": "refractive index and optical absorption", "method": {"name": "r²SCAN+rVV10 by independent particles, moved to HSE06's gap, without excitons, local fields, phonons or spin–orbit coupling", "program": "dft", "known_error": "In our tests on three crystals of molecules or rare-gas atoms the refractive index was 6 to 9% too high, partly because their relaxed cells are denser than the measured ones."}, "notes": ["Local fields, which are strong in a molecule or a molecular ion, would lower the index most along its bonds, and can halve the birefringence, though they hardly changed a carbonate's.", "The onsets rest on HSE06's gap, which is too narrow in such crystals, and leave out excitons, which lower a real edge and so take back much of that error, or reverse it. In our two tests, that gap lay 0.3 and 0.4 eV above the measured edge of absorption.", "Coordinates of k are in the reciprocal axes of the conventional cell.", "The remaining notes are on the crystal's structure and ground state.", "In a crystal of molecules, the gap in r²SCAN+rVV10 was typically 35 to 45% narrower than by G₀W₀ in our tests."], "structure": {"cell": {"a": 5.944, "b": 7.892, "c": 11.443, "beta": 98.67}, "sites": [["C", "4e", 0.0304, 0.1366, 0.3909], ["C", "4e", 0.2732, 0.6849, 0.5813], ["C", "4e", 0.3328, 0.7187, 0.2001], ["H", "4e", 0.2677, 0.5483, 0.5928], ["H", "4e", 0.3614, 0.6976, 0.7767], ["H", "4e", 0.3874, 0.7174, 0.5187], ["H", "4e", 0.4797, 0.6358, 0.2005], ["O", "4e", 0.2855, 0.0286, 0.8569], ["N", "4e", 0.0455, 0.7502, 0.039], ["N", "4e", 0.1091, 0.2329, 0.0577], ["N", "4e", 0.1157, 0.014, 0.782], ["N", "4e", 0.13, 0.6112, 0.207], ["N", "4e", 0.2308, 0.0787, 0.438], ["N", "4e", 0.2741, 0.1648, 0.5429]], "relaxed_in": "r²SCAN+rVV10", "starting_structure": "a measured one from the Crystallography Open Database"}, "values": {"refractive_index_at_long_wavelengths": 1.75, "electronic_permittivity": 3.07, "refractive_index_at_589_nm": 1.79, "refractive_index_at_589_nm_by_polarisation": {"at 30° from a": 1.66, "along b": 1.72, "at 38° from c": 1.98}, "birefringence_at_long_wavelengths": 0.286, "birefringence_at_589_nm": 0.322, "abbe_number": 25, "onset_of_direct_absorption_at_1_per_μm_eV": 4.37, "onset_above_band_gap_eV": 0.17, "onset_of_direct_absorption_at_10_per_μm_eV": 4.49, "direct_absorption_at_589_nm_per_μm": 0, "efficiency_of_an_ideal_solar_cell_0.5_μm_thick_by_direct_absorption_percent": 0.0}, "ground_state": {"method": "r²SCAN+rVV10", "program": "dft", "energy_above_hull_meV_per_atom": 495, "magnetic_order": "none"}, "notes_on_the_results": {"notes": ["Every transition is moved up by 1.34 eV, which makes the least direct gap 4.32 eV, as in HSE06. The band gap in HSE06 is 4.20 eV, and without phonons nothing is absorbed between the two.", "The transition across r²SCAN+rVV10's least direct gap, at the zone-boundary point k = (0.5, 0, 0), is weak: its Kane energy 2|p|²/m is 0.01 eV, as a mean over polarisations. That is summed over the 3 transitions within about 0.03 eV of the lowest. The first transition at that point whose mean Kane energy is 1 eV or more lies 0.79 eV higher.", "Some polarisation reaches 1 per μm at 4.35 eV, and at 4.44 eV all of them do, a spread of 0.09 eV. The first polarisation lies at 46° from c and the last at 16° from a, 69° apart.", "Up to 11 eV, the mean ε₂, smoothed by 0.1 eV, has 5 peaks, of which the lowest in energy and the most prominent are 6.5 at 5.1 eV, 1.5 at 6.2 eV, 2.1 at 7.8 eV and 2.5 at 8.7 eV.", "The remaining notes are on the crystal's structure and ground state.", "Its volume ends 6% smaller than in the measured structure from which it began. The calculation leaves out thermal and zero-point expansion."]}, "run_times": {"this_property": ["HSE06 single point with band energies (56 atoms, 24 k-points, bands at 5 k-points): 35 s on 32 vCPUs (Intel Xeon).", "r²SCAN+rVV10 single point with independent-particle optics (56 atoms, 36 k-points, 236 bands, k·p interpolation between the k-points): 62 s on 16 vCPUs (Intel Xeon).", "r²SCAN+rVV10 single point with independent-particle optics (56 atoms, 36 k-points, 1 k-point for the optics, 78 empty bands): 29 s on 16 vCPUs (Intel Xeon).", "Together these used 43 vCPU-minutes."]}}